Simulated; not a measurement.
{"formula": "Ti5Mn4Au", "space_group": "P4/mmm", "property": "Bader charges", "method": {"name": "r²SCAN, with Bader's analysis of the density", "program": "our DFT code", "known_error": "In our tests on over 100 crystals, our DFT code's and VASP's mean charges of an element differed by 0.01 e in the median, and by about 0.3 e at most, in perchlorates, where our DFT code's match a calculation with all the electrons."}, "notes": ["Sites are numbered by element in the order of the structure's list, and are given only where an element's atoms differ by 0.05 e or more.", "A Bader charge is not an oxidation state: in a salt it's usually smaller, and in an alloy it also counts how the atoms share the space.", "Our own script averages the atoms' charges, and gives any maximum of the density on a bond between two like atoms of a non-metal or metalloid to those atoms.", "Electrons between the atoms, as in an electride, count as an atom's unless the density has a maximum there.", "The values leave out spin–orbit coupling.", "The remaining notes are on the crystal's structure and ground state.", "r²SCAN can give a metal moments that are too large, or that the real one lacks, and can choose the wrong order."], "caution": "The crystal's structure or ground state is in some doubt; see the notes after the results.", "values": {"mean_charges_e": {"Ti": 1.16, "Mn": -1.13, "Au": -1.26}, "charges_of_unlike_sites_e": {"Ti1": 1.07, "Ti2": 1.14, "Ti3": 1.23, "Mn1": -1.05, "Mn2": -1.22}, "mean_basin_volumes_Å3": {"Ti": 10.4, "Mn": 17.0, "Au": 22.4}}, "structure": {"cell": {"a": 3.022, "c": 15.593}, "sites": [["Ti", "1a", 0, 0, 0], ["Ti", "2g", 0, 0, 0.1983], ["Ti", "2g", 0, 0, 0.3803], ["Mn", "2h", 0.5, 0.5, 0.0966], ["Mn", "2h", 0.5, 0.5, 0.2939], ["Au", "1d", 0.5, 0.5, 0.5]], "relaxed_in": "r²SCAN", "starting_structure": "a calculated one from the Alexandria database"}, "ground_state": {"method": "r²SCAN", "program": "our DFT code", "energy_above_hull_meV_per_atom": 40, "magnetic_order": "ferrimagnetic", "kind_of_order_is_decided_in_this_method": false}, "notes_on_the_results": {"notes": ["The remaining notes are on the crystal's structure and ground state.", "The magnetic order is undecided, since the lowest states are too close to rank with confidence."]}, "run_times": {"this_property": ["Our DFT code, r²SCAN single point with Bader charges (10 atoms, 676 k-points, spin-polarised): 61 s on 16 vCPUs (AMD EPYC)."]}}